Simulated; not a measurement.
{"material": "amorphous SiO₂/largely crystalline HfO₂ with an oxide layer of 50% Mg and 50% Po, at 10.9×10¹⁴ cations/cm²", "family": "thinner and thicker dipole layers between amorphous silica and largely crystalline hafnia", "design": {"dopant": "Mg", "codopant": "Po", "share": 50, "cations": 12}, "added_cations_1e14_per_cm2": {"Mg": 5.44, "Po": 5.44}, "method": "Learned potentials made this structure. NEP89 quenched the two films, and PET-MAD relaxed them, and then, with every mass set to 25 u, melted the middle of the stack at 5000 K, held it at 3200 K for 4.5 ps, cooled it to 1400 K in 9 ps and then to 100 K, and relaxed it. r²SCAN at 500 eV (PAW, Γ point, dipole correction) then relaxed it for up to 12 steps, towards 0.12 eV/Å. Atoms tagged 0 stayed where the potentials put them, and those tagged 2 moved as one body. The undoped stacks' and crystalline oxides' values were calculated beforehand in the DFT code, with the same PAW files. A threshold shift is the vacuum step of a blank, which is the same stack with a layer of HfO₂, less this stack's. The blank's layer has as many cations as this one. What HSE06 adds to the blank is taken from a blank with eight. No cell was tested for whether bonds still join the silica to the hafnia.", "check_against_measurements": "At this dose the method failed its check. With La, Al and Y, mean shifts from the blank were 0.37 V off, where predicting no shift gives 0.29, though the three came out in the measured order. From the stack with no layer, which wasn't the check's zero, they were 0.20 V off. The measured values were interpolated or scaled from other doses, and the other elements and quantities are unchecked at this one. Measured with Mg alone, in other stacks: −0.2 V (Ritzenthaler et al., ICICDT 2015) and −0.5 V (Sato et al., VLSI Symposium 2008), both at unknown doses. No measured shift was compared for Po.", "limits": "There is no silicon channel, gate metal or fixed charge, and the layer was put at the interface by hand. The potentials have no explicit long-range electrostatics. PET-MAD's energies favour large dipoles more than r²SCAN's do, so it probably exaggerates differences between layers. The slab's free faces can set its gap. The melt's height is fixed by an assumed volume for each oxide, which the added thickness mostly repeats.", "note": "This is one small glass. Its step scatters from glass to glass by 0.6 to 1.2 V, depending on the layer, so only the mean of many is a prediction. A state's shares are as the DFT code divides it among the atoms, and another division would give other shares.", "zero_of_the_shifts": "The blank only adds HfO₂ to HfO₂, which should shift nothing, yet its vacuum step lies 0.41 ± 0.05 V from that of the stack with no layer, for an unknown cause. So the zero of these shifts is unsure by about that much, and those from the blank were mostly more negative than the measured ones.", "threshold_shift_of_all_cells_V": {"mean": -0.661, "standard_error": 0.072, "cells": 127, "mean_from_the_stack_with_no_layer": -0.252}, "r2SCAN": {"vacuum_step_hafnia_less_silica_eV": -1.337, "slab_gap_eV": 3.336, "highest_filled_state_shares": {"O": 0.94, "Si": 0.0, "Hf": 0.05, "Po": 0.0, "Mg": 0.0}, "lowest_empty_state_shares": {"O": 0.45, "Si": 0.05, "Hf": 0.0, "Po": 0.49, "Mg": 0.01}, "threshold_shift_V": -0.35, "largest_force_left_eV_per_angstrom": 0.105, "dopants": {"Mg": {"effective_coordination_number": 4.6, "oxygen_bond_angstrom": 2.03, "share_of_its_oxygens_on_Si": 0.58, "share_of_its_oxygens_on_Hf": 0.38}, "Po": {"effective_coordination_number": 3.77, "oxygen_bond_angstrom": 2.108, "share_of_its_oxygens_on_Si": 0.54, "share_of_its_oxygens_on_Hf": 0.38}}, "Si_O_Si_bridges": 39, "oxygens_on_one_Si": 19, "O_O_bonds": 0}, "structure_from_the_learned_potentials": {"cell_angstrom": [10.5, 10.5, 30.0], "elements": "O O O O O Si O Si O O O O Si O Si O Si O Si O O O O Si O Si Si Si O Si O O O Si O Si Si O Si Si O O Si O O Si O Si O O O O O O O Si Si O O O O Si O O O O O O Si O O Si O Hf O O O O Hf Hf O O Hf O O Hf O O Hf O Hf O O O O O Hf O Hf O O O O O O O Hf O O O Hf Hf Hf O O Hf O Hf Hf O O O Hf Hf Hf O O O O O O Hf Hf Hf O O Hf O O O O O O Hf Po O O Mg O Po Po O O Mg Mg O O O O O Po Mg O O Mg Po O O Po Mg O O O O", "tags": "000101110101011001100000000101101110000000101101110011000101111110111101122221211211221121212222121122221221211221121212221111222112111211111212111111111111111111111111111111", "positions_angstrom": [[1.98, 3.914, 7.904], [7.871, 2.614, 8.022], [5.545, 5.747, 6.526], [5.072, 7.726, 10.096], [4.013, 0.08, 5.946], [2.67, 8.888, 11.844], [5.106, 7.077, 12.472], [8.529, 4.02, 15.198], [9.98, 6.447, 5.144], [6.9, 3.81, 15.347], [4.756, 4.007, 8.294], [2.942, 1.703, 12.597], [0.583, 4.335, 8.634], [6.941, 9.584, 10.124], [4.952, 9.634, 15.412], [0.914, 9.46, 8.883], [7.845, 2.907, 6.407], [4.238, 3.307, 15.241], [2.029, 0.004, 9.47], [8.814, 4.104, 5.886], [8.344, 1.584, 5.571], [6.611, 7.559, 8.203], [1.002, 4.284, 5.49], [5.262, 9.753, 6.562], [1.362, 9.98, 6.37], [8.335, 0.04, 6.094], [10.143, 5.045, 5.984], [2.076, 2.386, 11.382], [5.351, 8.254, 5.938], [5.828, 6.945, 13.898], [1.403, 9.434, 12.662], [2.798, 0.661, 8.197], [8.516, 3.283, 10.64], [8.052, 10.492, 11.02], [8.783, 3.774, 16.864], [9.176, 7.733, 5.782], [5.084, 4.227, 6.724], [10.095, 8.07, 7.079], [2.203, 3.553, 6.316], [0.196, 9.522, 7.435], [6.27, 3.27, 6.156], [4.989, 9.603, 8.149], [5.514, 3.887, 14.467], [9.394, 0.018, 7.349], [8.855, 0.857, 9.871], [4.503, 3.718, 9.883], [2.123, 1.965, 6.011], [5.602, 6.542, 11.043], [8.976, 9.724, 12.055], [7.457, 6.945, 13.667], [6.756, 10.362, 6.433], [8.835, 9.25, 5.165], [5.385, 0.394, 14.421], [7.245, 1.139, 11.93], [10.26, 2.956, 8.806], [2.582, 0.539, 6.598], [6.294, 7.138, 6.656], [5.63, 3.02, 13.096], [7.734, 7.048, 5.975], [2.398, 7.277, 11.553], [7.225, 6.288, 11.16], [8.18, 6.047, 12.49], [3.875, 9.49, 12.768], [5.427, 2.536, 10.42], [1.495, 1.228, 10.395], [10.331, 5.324, 7.587], [2.979, 3.443, 10.476], [4.989, 5.095, 10.658], [8.828, 2.395, 9.337], [5.308, 5.487, 14.353], [3.7, 4.014, 5.908], [5.946, 8.714, 9.16], [5.241, 2.56, 17.71], [1.763, 7.316, 23.328], [5.261, 0.633, 24.856], [0.013, 0.946, 23.03], [5.26, 3.44, 24.794], [1.66, 4.885, 20.924], [8.764, 2.066, 23.323], [5.185, 1.246, 19.377], [10.455, 2.122, 19.206], [1.761, 0.633, 24.851], [3.403, 3.809, 20.788], [5.207, 2.35, 21.071], [5.265, 8.693, 24.802], [5.264, 7.317, 23.332], [5.422, 8.138, 14.882], [8.898, 10.113, 20.718], [3.514, 9.981, 24.427], [1.749, 7.563, 21.209], [0.015, 9.983, 24.426], [8.889, 10.204, 17.814], [3.513, 0.947, 23.036], [8.764, 5.88, 24.853], [5.258, 5.879, 24.856], [7.017, 8.725, 22.851], [1.805, 1.136, 19.419], [0.013, 6.199, 23.034], [8.619, 1.135, 19.436], [5.19, 10.102, 21.046], [1.762, 5.879, 24.849], [3.513, 6.2, 23.033], [1.759, 3.44, 24.788], [7.012, 6.201, 23.04], [3.209, 2.57, 19.176], [3.506, 3.469, 22.838], [0.01, 4.729, 24.418], [7.035, 5.275, 19.222], [0.013, 8.72, 22.848], [8.744, 2.29, 21.206], [10.461, 3.704, 20.691], [3.509, 4.73, 24.42], [5.262, 2.065, 23.327], [0.671, 0.841, 14.489], [5.208, 4.88, 20.907], [7.014, 9.983, 24.432], [3.569, 0.025, 19.169], [1.762, 2.065, 23.32], [6.921, 9.07, 20.73], [1.766, 8.691, 24.797], [8.762, 3.441, 24.792], [0.008, 3.471, 22.835], [1.747, 6.395, 19.399], [5.218, 6.262, 19.384], [10.473, 8.806, 20.77], [8.95, 6.822, 17.574], [7.011, 3.474, 22.841], [7.013, 0.95, 23.042], [8.765, 8.692, 24.805], [7.261, 2.632, 19.159], [9.238, 2.731, 14.462], [7.011, 4.73, 24.425], [7.078, 3.866, 20.766], [3.507, 9.031, 20.674], [8.763, 7.605, 21.099], [8.768, 0.634, 24.853], [10.297, 5.382, 16.957], [1.736, 2.33, 21.199], [5.374, 7.569, 21.095], [3.427, 5.173, 19.198], [1.302, 0.413, 17.49], [3.522, 8.723, 22.846], [9.435, 5.358, 15.081], [8.764, 7.319, 23.333], [3.741, 3.866, 17.179], [0.783, 5.336, 9.914], [1.551, 6.318, 17.26], [2.425, 0.175, 13.885], [0.822, 3.255, 11.97], [1.098, 5.682, 11.851], [10.424, 1.778, 16.116], [0.232, 8.792, 15.475], [6.832, 0.128, 19.342], [9.425, 2.981, 12.452], [6.828, 3.35, 11.547], [8.822, 4.821, 21.021], [2.964, 9.579, 10.39], [3.527, 7.665, 19.196], [5.756, 9.774, 16.812], [0.982, 3.471, 16.421], [7.741, 8.643, 17.166], [6.872, 3.917, 17.602], [8.083, 4.472, 12.886], [3.286, 9.723, 15.515], [8.721, 6.265, 19.56], [1.649, 8.883, 16.84], [10.486, 5.127, 19.049], [0.505, 8.069, 19.01], [5.104, 0.93, 12.421], [10.237, 9.64, 13.529], [1.597, 10.112, 20.71], [9.726, 6.52, 12.154], [6.838, 7.982, 18.929], [5.251, 5.251, 17.408]]}, "structure_after_r2SCAN": {"cell_angstrom": [10.5, 10.5, 30.0], "elements": "O O O O O Si O Si O O O O Si O Si O Si O Si O O O O Si O Si Si Si O Si O O O Si O Si Si O Si Si O O Si O O Si O Si O O O O O O O Si Si O O O O Si O O O O O O Si O O Si O Hf O O O O Hf Hf O O Hf O O Hf O O Hf O Hf O O O O O Hf O Hf O O O O O O O Hf O O O Hf Hf Hf O O Hf O Hf Hf O O O Hf Hf Hf O O O O O O Hf Hf Hf O O Hf O O O O O O Hf Po O O Mg O Po Po O O Mg Mg O O O O O Po Mg O O Mg Po O O Po Mg O O O O", "tags": "000101110101011001100000000101101110000000101101110011000101111110111101122221211211221121212222121122221221211221121212221111222112111211111212111111111111111111111111111111", "positions_angstrom": [[1.98, 3.914, 7.904], [7.871, 2.614, 8.022], [5.545, 5.747, 6.526], [5.033, 7.644, 10.034], [4.013, 0.08, 5.946], [2.58, 8.79, 11.794], [5.033, 7.08, 12.392], [8.235, 3.822, 14.81], [9.98, 6.447, 5.144], [6.596, 3.627, 15.123], [4.756, 4.007, 8.294], [2.878, 1.57, 12.54], [0.583, 4.335, 8.634], [6.862, 9.559, 10.122], [4.742, 9.556, 15.322], [0.914, 9.46, 8.883], [7.845, 2.907, 6.407], [3.875, 3.182, 14.924], [2.026, -0.013, 9.458], [8.814, 4.104, 5.886], [8.344, 1.584, 5.571], [6.611, 7.559, 8.203], [1.002, 4.284, 5.49], [5.262, 9.753, 6.562], [1.362, 9.98, 6.37], [8.335, 0.04, 6.094], [10.143, 5.045, 5.984], [2.031, 2.327, 11.36], [5.351, 8.254, 5.938], [5.649, 6.834, 13.841], [1.288, 9.322, 12.576], [2.798, 0.661, 8.197], [8.477, 3.252, 10.627], [7.977, 10.462, 10.988], [8.494, 3.519, 16.524], [9.176, 7.733, 5.782], [5.084, 4.227, 6.724], [10.095, 8.07, 7.079], [2.203, 3.553, 6.316], [0.196, 9.522, 7.435], [6.27, 3.27, 6.156], [4.989, 9.603, 8.149], [5.208, 3.766, 14.259], [9.394, 0.018, 7.349], [8.824, 0.842, 9.871], [4.443, 3.652, 9.851], [2.123, 1.965, 6.011], [5.531, 6.456, 10.999], [8.862, 9.65, 12.014], [7.293, 6.752, 13.704], [6.756, 10.362, 6.433], [8.835, 9.25, 5.165], [5.317, 0.27, 14.32], [7.148, 1.096, 11.872], [10.26, 2.956, 8.806], [2.582, 0.539, 6.598], [6.294, 7.138, 6.656], [5.404, 2.903, 12.906], [7.734, 7.048, 5.975], [2.303, 7.181, 11.515], [7.137, 6.124, 11.186], [8.058, 5.874, 12.532], [3.772, 9.392, 12.734], [5.338, 2.42, 10.306], [1.431, 1.187, 10.371], [10.331, 5.324, 7.587], [2.923, 3.385, 10.472], [4.878, 5.025, 10.657], [8.827, 2.381, 9.318], [5.033, 5.377, 14.178], [3.7, 4.014, 5.908], [5.904, 8.679, 9.149], [4.878, 2.195, 17.341], [1.407, 6.817, 22.998], [4.904, 0.134, 24.526], [-0.344, 0.448, 22.699], [4.904, 2.941, 24.464], [1.336, 4.414, 20.615], [8.408, 1.567, 22.993], [4.849, 0.771, 18.904], [10.119, 1.737, 18.899], [1.404, 0.134, 24.521], [3.083, 3.316, 20.467], [4.869, 1.862, 20.651], [4.908, 8.194, 24.472], [4.908, 6.818, 23.002], [5.266, 8.018, 14.856], [8.602, 9.661, 20.413], [3.158, 9.483, 24.097], [1.364, 7.09, 20.864], [-0.342, 9.485, 24.095], [8.568, 9.756, 17.554], [3.156, 0.449, 22.706], [8.407, 5.382, 24.523], [4.902, 5.381, 24.525], [6.661, 8.226, 22.52], [1.463, 0.699, 19.149], [-0.344, 5.701, 22.703], [8.293, 0.7, 19.137], [4.819, 9.615, 20.735], [1.405, 5.381, 24.519], [3.156, 5.701, 22.703], [1.403, 2.941, 24.458], [6.656, 5.702, 22.71], [2.856, 2.117, 18.829], [3.15, 2.971, 22.508], [-0.346, 4.23, 24.088], [6.69, 4.82, 18.911], [-0.344, 8.221, 22.517], [8.363, 1.817, 20.883], [10.12, 3.282, 20.394], [3.153, 4.231, 24.089], [4.905, 1.567, 22.996], [0.453, 0.643, 14.382], [4.872, 4.404, 20.601], [6.658, 9.484, 24.101], [3.202, -0.432, 18.839], [1.405, 1.566, 22.99], [6.565, 8.624, 20.447], [1.41, 8.192, 24.467], [8.405, 2.943, 24.462], [-0.348, 2.972, 22.505], [1.452, 5.946, 19.109], [4.892, 5.822, 19.105], [10.134, 8.37, 20.449], [8.629, 6.521, 17.353], [6.655, 2.975, 22.51], [6.657, 0.452, 22.712], [8.408, 8.193, 24.475], [6.958, 2.191, 18.756], [8.972, 2.444, 14.249], [6.655, 4.232, 24.094], [6.716, 3.359, 20.424], [3.156, 8.593, 20.372], [8.452, 7.14, 20.748], [8.411, 0.135, 24.523], [9.978, 5.082, 16.701], [1.394, 1.876, 20.885], [5.042, 7.092, 20.799], [3.094, 4.72, 18.907], [0.877, 0.007, 17.273], [3.165, 8.225, 22.516], [9.259, 5.114, 14.814], [8.408, 6.82, 23.003], [3.385, 3.525, 16.892], [0.772, 5.298, 9.937], [1.266, 5.958, 16.985], [2.256, 0.063, 13.838], [0.787, 3.196, 11.982], [1.024, 5.597, 11.866], [10.058, 1.544, 15.93], [-0.096, 8.454, 15.297], [6.52, -0.284, 19.151], [9.39, 2.742, 12.338], [6.744, 3.125, 11.472], [8.456, 4.337, 20.714], [2.949, 9.553, 10.381], [3.204, 7.219, 18.902], [5.534, 9.698, 16.736], [0.691, 3.166, 16.233], [7.394, 8.26, 16.927], [6.556, 3.541, 17.259], [7.896, 4.272, 12.944], [3.119, 9.661, 15.416], [8.358, 5.782, 19.282], [1.284, 8.522, 16.7], [10.146, 4.779, 18.788], [0.306, 7.808, 18.603], [4.974, 0.778, 12.354], [10.112, 9.434, 13.468], [1.262, 9.676, 20.455], [9.606, 6.289, 12.169], [6.435, 7.57, 18.632], [4.88, 4.905, 17.109]]}, "run_times": ["melt and quench of 2 cells with the learned potential PET-MAD, 64 runs (174 atoms): 2,159 to 5,844 s each on 4 vCPUs (AMD EPYC, Intel Xeon).", "r²SCAN relaxation, 128 runs (174 atoms): 508 to 2,954 s each on 16 vCPUs (AMD EPYC, Intel Xeon).", "HSE06 single point, 4 runs (174 atoms): 959 to 1,443 s each on 16 vCPUs (AMD EPYC)."]}